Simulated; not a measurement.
{"formula": "Ag5Ga2Al4", "space_group": "C2/m", "property": "relaxed structure and formation energy", "method": {"name": "r²SCAN", "program": "dft", "known_error": "On alloys and other crystals with few anions or none in our tests, it missed measured formation enthalpies by 0.05 eV per atom and volumes by 1.5% on average. Its competing phases and elements may have used any of our builds. Put on one zero, their energies agreed within 0.13 meV per atom in nine of ten, but about one magnetic run in fifty ended in another state."}, "notes": ["A learned potential took the relaxation's first steps, and DFT finished it. No distortion of lower symmetry was looked for, except any that an order of spins or orbitals brings, so the crystal may be unstable against one.", "The hull is built from a list of measured and predicted phases of these elements, in the same method. Most of those were relaxed by a learned potential and then loosely by DFT, which in a few left the potential's cell as it was.", "In our tests the cohesive energies of 22 transition metals missed by 0.4 eV per atom on average, and a compound carries its elements' errors in proportion.", "The states at the Fermi level are averaged over about 0.1 eV.", "A label such as Ag1 counts that element's sites, in the structure's order.", "The formation energy is relative to fcc Ag, α-Ga and fcc Al.", "Our list of phases has no other structure of this formula, so none was compared."], "structure": {"cell": {"a": 18.868, "b": 3.008, "c": 7.147, "beta": 100.82}, "sites": [["Ag", "2a", 0, 0, 0], ["Ag", "4i", 0.2508, 0, 0.1764], ["Ag", "4i", 0.3756, 0, 0.8183], ["Ga", "4i", 0.3695, 0, 0.4559], ["Al", "4i", 0.1302, 0, 0.8627], ["Al", "4i", 0.494, 0, 0.3111]], "relaxed_in": "r²SCAN", "before_relaxation": {"source": "a calculated one from the Alexandria database", "space_group": "C2/m", "cell": {"a": 19.325, "b": 2.978, "c": 7.28, "beta": 101.61}, "sites": [["Ag", "2a", 0, 0, 0], ["Ag", "4i", 0.2505, 0, 0.1773], ["Ag", "4i", 0.3761, 0, 0.8141], ["Ga", "4i", 0.3681, 0, 0.4531], ["Al", "4i", 0.1309, 0, 0.8682], ["Al", "4i", 0.4929, 0, 0.3116]]}}, "values": {"formation_energy_eV_per_atom": 0.07, "energy_above_hull_meV_per_atom": 109, "cohesive_energy_eV_per_atom": 3.06, "band_gap_eV": 0.0, "states_at_fermi_level_per_eV_per_atom": 0.3, "unenhanced_sommerfeld_coefficient_mJ_per_K2_per_mol_of_atoms": 0.7, "density_g_per_cm3": 6.56, "volume_Å3_per_atom": 18.11, "magnetic_order": "none", "dimensions_of_bonding": 3, "is_polar": false, "nearest_neighbours_Å": {"Ag–Ga": 2.57, "Al–Al": 2.67, "Ag–Al": 2.7, "Ga–Al": 2.73}, "neighbours": {"Ag1": "6 Al (4 at 2.70 and 2 at 2.81 Å) and 6 Ag (4 at 2.88 and 2 at 3.01 Å) [cuboctahedron]", "Ag2": "1 Ga at 2.71 Å, 3 Al (2 at 2.76 and 1 at 2.88 Å) and 6 Ag (2 at 2.83, 2 at 2.93 and 2 at 3.01 Å)", "Ag3": "1 Ga at 2.57 Å, 3 Al (2 at 2.75 and 1 at 2.78 Å) and 6 Ag (2 at 2.83, 2 at 2.88 and 2 at 3.01 Å)", "Ga": "2 Ag at 2.57 and 2.71 Å, 4 Al (2 at 2.73, 1 at 2.74 and 1 at 2.79 Å) and 2 Ga at 3.01 Å", "Al1": "2 Ga at 2.73 Å, 6 Ag at 2.75 to 2.88 Å and 4 Al (2 at 2.87 and 2 at 3.01 Å) [anticuboctahedron]", "Al2": "5 Al (1 at 2.67, 2 at 2.87 and 2 at 3.01 Å), 3 Ag (2 at 2.70 and 1 at 2.78 Å) and 2 Ga at 2.74 and 2.79 Å"}, "lowest_mixture_of_other_formulas": [{"formula": "AgAl", "space_group": "Pmmn", "share_of_atoms": 0.636, "formation_energy_eV_per_atom": -0.043, "structure_is_from": "Alexandria"}, {"formula": "Ag3Al", "space_group": "R3", "share_of_atoms": 0.182, "formation_energy_eV_per_atom": -0.064, "structure_is_from": "the Materials Project"}, {"formula": "Ga", "share_of_atoms": 0.182}], "energy_above_that_mixture_meV_per_atom": 109}, "notes_on_the_results": {"notes": ["No lower state came from starting with parallel spins."]}, "run_times": {"relaxation_and_ground_state": ["The learned potential PET-MAD, first guess at the structure, which DFT may not use (11 atoms): 20 s on 4 vCPUs (AMD EPYC).", "r²SCAN single point, 2 runs (11 atoms): 15 s (192 k-points, light settings) and 21 s (60 k-points, spin-polarised) on 4 vCPUs (Intel Xeon).", "r²SCAN single point, 3 runs (11 atoms): from 10 s (192 k-points, spin-polarised, light settings) to 13 s (480 k-points) on 16 vCPUs (Intel Xeon), summing to 35 s.", "r²SCAN relaxation, 2 runs (11 atoms): 11 s (480 k-points, 5 steps) and 20 s (225 k-points, 9 steps) on 16 vCPUs.", "r²SCAN single point with band energies (11 atoms, 270 k-points, bands at 333 k-points): 12 s on 16 vCPUs (Intel Xeon).", "Together these used 25 vCPU-minutes."]}}